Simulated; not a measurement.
{"formula": "Sr2RhO4", "space_group": "I4/mmm", "property": "dilute substitutional solute", "of": {"solute": "In"}, "method": {"name": "r²SCAN supercell, relaxed in a fixed cell and corrected for its strain", "program": "dft", "known_error": "In pure non-magnetic metals, plain r²SCAN missed 22 measured heats of solution by 0.13 eV on average and up to 0.5, 32 changes of volume by 0.6 Å³ and up to 3.8, with transition metals' the worst, and 18 bindings with a vacancy by 0.07 eV and up to 0.2, and all three heats at saturation were 0.3 to 0.7 eV too high; no compound was checked; no magnet was checked in this functional."}, "notes": ["One atom of In took the place of one of Rh or Sr or O in a ferromagnetic supercell of 63 atoms that repeats every 10.4 Å, and the atoms were relaxed in the fixed cell. Each of four unlike sites was calculated.", "An element's sites are numbered in the order in which the structure lists them.", "The remaining notes are on the crystal's structure and ground state.", "A real form can lie above another if it is made at high pressure or temperature. DFT can also misrank two forms, as r²SCAN puts rutile above anatase, and hcp Co above bcc.", "Without a U, r²SCAN can turn an insulating oxide or halide with moments into a metal.", "r²SCAN can give a metal moments that are too large, or that the real one lacks, and can choose the wrong order."], "caution": "The crystal's structure or ground state is in some doubt; see the notes after the results.", "structure": {"cell": {"a": 3.889, "c": 12.643}, "sites": [["Sr", "4e", 0, 0, 0.3545], ["Rh", "2a", 0, 0, 0], ["O", "4c", 0, 0.5, 0], ["O", "4e", 0, 0, 0.162]], "relaxed_in": "r²SCAN", "starting_structure": "a calculated one from the Materials Project"}, "values": {"replaces": "Rh", "heat_of_solution_from_its_element_eV": -2.92, "chemical_potential_of_the_replaced_atom_for_that_heat_from_its_element_eV": -1.28, "heat_of_solution_at_saturation_eV": 0.73, "change_of_volume_Å3_per_solute_atom": 10.8}, "ground_state": {"method": "r²SCAN", "program": "dft", "energy_above_hull_meV_per_atom": 12, "magnetic_order": "ferromagnetic", "kind_of_order_is_decided_in_this_method": false}, "notes_on_the_results": {"notes": ["Its heat of solution on Rh is −2.92 eV, counted from tetragonal In (space group I4/mmm), so dissolving it gives off heat. By these energies the host can't form from its gas at 1000 K and 1 bar, so that is in the growth that needs the least of it, with a chemical potential, counted from the element at 0 K, of −1.28 eV for Rh, in equilibrium with solid Sr₄RhO₆ from the Materials Project and solid Sr₆Rh₅O₁₅ from the Materials Project. The heat would be −1.77 eV on Sr, 2.98 eV on O1 and 4.15 eV on O2. At saturation the heat on Rh is 0.73 eV, with chemical potentials, counted from the elements at 0 K, of −3.65 eV for In and −1.28 eV for Rh, in equilibrium with solid Sr₄RhO₆ from the Materials Project, solid Sr₆Rh₅O₁₅ from the Materials Project and solid Sr₃InRhO₆ from the Materials Project. The higher the heat at saturation, the less dissolves.", "With the In on Rh, relaxing moves the nearest atoms: 6 O by 0.10 Å outwards on average. The In stays on the site, and as nearest neighbours has 6 O at 2.05 to 2.12 Å. By the cell's stress and the host's bulk modulus, each atom of In would swell the crystal by 10.8 Å³, or 79% of a mean atom's volume. For the fixed cell's strain, 0.04 eV has been taken off its energy there. For a large misfit, larger cells changed the heats by up to 0.2 eV in our three tests, and may change them by more. The In has next to no moment. It changes the crystal's net moment by −0.36 μB.", "On Sr the In would change the volume by −1.6 Å³, and has 9 O at 2.06 to 3.01 Å.", "With the In on O1, a check fails. Of the 16 atoms over 5.5 Å away, it moves 1 by more than the 0.5 Å that is allowed. The largest such move is O's 0.69 Å, so the supercell may be too small for it, or the crystal unstable. With the In on O2, a check fails. One Sr lies 6.2 Å away, about as far as the supercell reaches, yet its bond to one O, which is 4.8 Å from the defect, goes from 2.68 to 3.05 Å. So the distortion may be that of the defect and its copies together, and a lone one's may differ. That bears only on a much dearer site's figure.", "No site between the atoms was calculated. Each cell was relaxed again after the In had been pushed 0.3 Å off its place, so that no symmetry could hold it. That lowered the cell's energy by 4.57 eV for the lone In on O1 and 0.77 eV for the lone In on O2, and the results above are for those forms. A lower form may still have been missed. Zero-point motion and the entropy of vibrations are left out.", "The remaining notes are on the crystal's structure and ground state.", "The crystal lies 12 meV per atom above another structure of this formula, one from the Materials Project in space group I4_1/acd.", "The magnetic order is undecided, since the lowest states are too close to rank with confidence.", "The ground state leaves out spin–orbit coupling, which is strong on Rh, and can change or remove the moments, and with them the order and any gap."]}, "run_times": {"this_property": ["Choice of a supercell: 2 s on 16 vCPUs (AMD EPYC).", "r²SCAN single point, 12 runs (spin-polarised): from 6 s (7 atoms, 1,728 k-points) to 16 min (63 atoms, 192 k-points) on 16 vCPUs, summing to 58 min.", "r²SCAN relaxation in a fixed cell, 16 runs (63 atoms, 3×3×3 k-mesh, spin-polarised): from 48 s (7 steps) to 9.2 min (22 steps) on 16 vCPUs, summing to 46 min.", "Together these used 28 vCPU-hours.", "Its runs, timed or not, include those on the perfect crystal, but not any shared ones behind its elements' energies and its competing phases."]}}